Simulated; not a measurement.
{"formula": "CsCuFe2Br8", "space_group": "C2/m", "property": "magnetic ground state among collinear orders", "method": {"name": "r²SCAN+U+rVV10 (U = 2.5 eV on Fe)", "program": "dft", "known_error": "On oxides and halides with a U in our tests, it told rightly whether a magnet has a net moment or is an antiferromagnet in 158 of 184, missed measured ordered moments by 0.3 μB on average, and gave an order to 10 of 11 that really have none. Its competing phases and elements may have used any of our builds. Put on one zero, their energies agreed within 0.13 meV per atom in nine of ten, but about one magnetic run in fifty ended in another state."}, "notes": ["The moments are spins alone, and a site's is that within a sphere whose radius is about 0.4 of its atom's shortest bond.", "A label such as Br1 counts that element's sites, in the structure's order.", "r²SCAN binds monovalent Cu in halides too weakly against divalent Cu and the metal, by 0.3 to 0.5 eV for each Cu atom in our tests against measurement. So it makes the real CuCl, CuBr and CuI unstable, and halides with less Cu too stable.", "In our tests on five chlorides and bromides, the gap in r²SCAN with a U was up to 1.5 eV too narrow."], "caution": "Some of these results are doubtful; see the notes after them.", "values": {"magnetic_order": "antiferromagnetic", "kind_of_order_is_decided_in_this_method": true, "net_moment_μB_per_formula_unit": 0.0, "site_moments_μB": {"Cu": [0.08, -0.08], "Fe": [3.84, -3.84], "Br1": [0.1, -0.1], "Br2": [0.11, -0.11], "Br3": [0.12, -0.12]}, "list_of_orders": [{"order": "the ground state's order (spins opposed in none of the Fe–Fe pairs at 4.95 Å, none at 5.83 Å and all at 5.92 Å)", "energy_meV_per_magnetic_atom": -12.8}, {"order": "spins opposed in none of the Fe–Fe pairs at 4.95 Å, all at 5.83 Å and all at 5.92 Å", "energy_meV_per_magnetic_atom": -11.7}, {"order": "spins opposed in all of the Fe–Fe pairs at 4.95 Å, none at 5.83 Å and half at 5.92 Å", "energy_meV_per_magnetic_atom": -10.6}, {"order": "spins opposed in none of the Fe–Fe pairs at 4.95 Å, none at 5.83 Å and half at 5.92 Å", "energy_meV_per_magnetic_atom": -10.1}, {"order": "parallel spins", "energy_meV_per_magnetic_atom": 0}]}, "structure": {"cell": {"a": 10.623, "b": 7.479, "c": 9.894, "beta": 101.62}, "sites": [["Cs", "2a", 0, 0, 0], ["Cu", "2c", 0, 0, 0.5], ["Fe", "4i", 0.3977, 0, 0.7037], ["Br", "4i", 0.2371, 0, 0.5005], ["Br", "4i", 0.325, 0, 0.9136], ["Br", "8j", 0.035, 0.2503, 0.6982]], "relaxed_in": "r²SCAN+U+rVV10 (U = 2.5 eV on Fe)", "starting_structure": "a calculated one from the Alexandria database"}, "ground_state": {"method": "r²SCAN+U+rVV10", "program": "dft", "energy_above_hull_meV_per_atom": 79}, "notes_on_the_results": {"notes": ["By their coarse meshes of k-points, the list's energies can be several meV off.", "Spins are parallel out to 5.83 Å, and opposed in all of the Fe–Fe pairs at 5.92 Å and in all at 6.50 Å. The spins form alternating (010) layers, 3.7 Å apart.", "This is the lowest state found from 13 collinear starts. The list's distances and energies, per Fe, are from rougher runs with fewer k-points, on the structure relaxed from parallel spins. With the full k-points, and relaxed only where that promised a gain, this state lies 12.8 meV per Fe below parallel spins. Relaxing this order promised next to no gain, so its structure is the one to which the parallel start relaxed. The list leaves out further states, from −9.9 up."]}}